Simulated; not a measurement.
{"material": "amorphous As₁₈Se₄₄Te₃₈", "family": "selector and phase-change alloys", "design": {"base": "Se", "second": "As", "second_percent": 18, "third": "Te", "third_percent": 38, "fourth": null, "fourth_percent": 0}, "nominal_atomic_percent": {"As": 18.0, "Se": 44.0, "Te": 38.0}, "method": "One cell of this glass. A learned potential (a NEP) made a melt of about 100 atoms at 1400 K. The DFT code then cooled it on r²SCAN+rVV10's own forces, from 1200 to 300 K at 14 K/ps under 0.3 GPa, at Γ, with large-core PAW datasets, a cutoff of 300 eV, a smearing of 0.15 eV, steps of 10 fs and a loose convergence of the electrons. It then relaxed the atoms and the volume at 0 K, with its usual datasets. One cell's values scatter about the glass's. The load was chosen to bring six trial glasses near their measured densities when a learned potential cooled them. So fast a quench leaves more disorder than a real glass has, and the composition may really crystallise or unmix. The DFT code calculated the cells in r²SCAN+rVV10 at Γ, without spin. A cell counts as relaxed if no force is over 0.15 eV/Å. A learned potential proposes how the ions follow a strain or a field, and directions in which it slides are pinned. That can leave one cell's modulus a fifth too high. The moduli are Voigt's averages, an upper bound. Neighbours are counted within 0.4 Å of the sum of their covalent radii but not across four-membered rings, and their means are over the atoms. The mean bond length averages each kind of bond's median. The formation energy is from the elements' crystals, in the same build and at the same cutoff but on their own k-meshes, with no correction. The electrons' responses are plain r²SCAN's. ε∞ and the Born charges are by perturbation theory, on a shifted 2×2×2 mesh. The spectrum is the DFT code's, of independent electrons on a 2×2×2 mesh, with the empty bands raised by HSE06's shift. Tauc's line is fitted where α is 100,000 to 400,000 per cm. The index is at 1550 nm, from that spectrum alone. The index leaves out the defects' absorption, below the Tauc gap or under 0.25 eV in r²SCAN. From that cut up to the foot of the range of Tauc's fit, or to 0.2 eV above the cut if that is higher, ε₂ is capped by a curve of Tauc's form, (1 − cut/E)², which is scaled to meet the spectrum there, so that ε₂ falls to zero with no step. That shape is a choice. The cut, and the share of ε₂ that the cap keeps, are the whole glass's. A nearly gapless cell's index can be a fifth from the others'. In plain r²SCAN this cell's gap is 0.40 eV at Γ, but 0.26 eV on the spectrum's mesh, so a gap at Γ overstates its band gap.", "check_against_measurements": "None of these values has been checked against measurements.", "atoms_in_the_cell": {"As": 18, "Se": 44, "Te": 38}, "density_g_per_cm3": 4.957, "youngs_modulus_gpa": null, "mean_coordination": 2.3, "mean_bond_length_angstrom": 2.556, "formation_energy_ev_per_atom": 0.052, "static_dielectric_constant": 19.038, "refractive_index": 3.405, "tauc_gap_ev": 1.025, "bulk_modulus_gpa": null, "shear_modulus_gpa": null, "electronic_dielectric_constant": 12.419, "hse06_gap_between_levels_at_gamma_ev": 0.625, "failures": [], "structure_relaxed_by_dft": {"cubic_cell_side_angstrom": 14.798, "positions_angstrom": {"As": [[12.473, 3.723, 11.481], [0.701, 6.907, 6.189], [1.067, 10.559, 4.823], [8.035, 5.648, 8.184], [4.576, 3.695, 11.644], [12.203, 4.64, 0.235], [4.705, 4.289, 8.357], [9.687, 10.001, 13.286], [1.482, 3.353, 2.461], [5.269, 7.209, 10.012], [7.611, 2.377, 12.571], [3.219, 9.521, 7.657], [12.476, 6.341, 8.288], [13.128, 10.007, 1.451], [6.677, 11.95, 12.964], [13.854, 14.299, 2.939], [4.658, 12.145, 14.463], [9.704, 13.952, 12.736]], "Se": [[3.315, 1.778, 12.362], [8.278, 8.122, 13.797], [13.165, 4.432, 7.007], [12.595, 12.034, 0.277], [11.525, 14.019, 3.509], [5.103, 8.038, 12.274], [8.509, 11.727, 14.516], [12.289, 14.358, 9.703], [3.265, 11.796, 12.536], [6.943, 12.432, 8.009], [13.716, 3.496, 13.542], [14.481, 1.017, 4.761], [10.603, 9.015, 10.181], [7.244, 10.745, 6.397], [2.935, 6.667, 0.69], [2.758, 8.115, 12.094], [0.904, 8.211, 4.183], [8.807, 10.287, 11.048], [3.071, 4.714, 3.683], [9.887, 4.491, 9.149], [6.076, 2.967, 9.839], [5.557, 0.343, 4.441], [6.176, 9.414, 2.186], [8.19, 11.778, 4.494], [10.814, 6.413, 3.806], [13.762, 11.351, 4.159], [13.332, 14.763, 13.278], [10.812, 10.093, 2.373], [7.385, 14.066, 12.072], [1.217, 10.379, 0.506], [14.487, 4.444, 3.602], [3.934, 2.684, 6.698], [9.726, 14.322, 6.69], [13.858, 8.172, 7.396], [9.148, 7.539, 7.147], [1.708, 9.994, 9.452], [2.804, 7.137, 7.364], [7.644, 6.924, 10.2], [5.342, 9.282, 8.761], [4.6, 12.568, 10.74], [13.619, 1.248, 1.28], [2.917, 4.358, 10.026], [1.814, 1.334, 3.869], [10.031, 0.36, 0.054]], "Te": [[13.718, 0.108, 7.621], [4.186, 8.575, 3.564], [2.694, 13.311, 7.367], [9.357, 12.901, 8.769], [12.605, 8.208, 14.273], [5.353, 5.896, 0.589], [14.19, 13.443, 11.246], [10.687, 3.018, 5.556], [8.319, 4.951, 13.025], [13.989, 6.053, 1.642], [7.922, 0.802, 3.711], [0.84, 3.684, 7.245], [13.733, 5.965, 10.61], [0.54, 1.818, 9.231], [4.233, 2.033, 0.026], [14.27, 9.295, 12.362], [12.519, 10.797, 10.828], [2.017, 5.948, 13.209], [5.679, 6.811, 5.395], [9.814, 2.12, 8.002], [0.432, 11.928, 8.235], [5.252, 3.956, 2.659], [9.508, 7.295, 1.231], [9.812, 1.536, 11.472], [8.27, 7.438, 4.735], [8.239, 3.498, 4.371], [2.522, 11.049, 2.576], [11.801, 12.851, 5.782], [11.025, 5.827, 12.064], [5.337, 0.529, 7.015], [11.577, 8.752, 4.402], [0.13, 12.862, 14.414], [6.236, 11.874, 2.896], [3.649, 14.292, 0.885], [8.624, 4.548, 0.996], [11.646, 2.745, 1.996], [7.718, 1.368, 0.251], [3.228, 14.582, 9.765]]}}, "notes_on_the_results": {"why_null": "Values of youngs_modulus_gpa, bulk_modulus_gpa and shear_modulus_gpa that aren't known to be sound are left out."}, "run_times": ["melt and quench on a learned NEP in LAMMPS, and an anneal on PET-MAD-S 1.6, of which only 4 hot melts are used here, 6 runs (100 atoms): 898 to 1,132 s each on 4 vCPUs (AMD EPYC).", "r²SCAN+rVV10 dynamics in the DFT code, for one of a quench's four stages, 16 runs (100 atoms): 174 to 291 s each on one H100.", "r²SCAN+rVV10 relaxation, 4 runs (100 atoms): 203 to 533 s each on 8 vCPUs (Intel Xeon).", "r²SCAN optical spectrum and HSE06 levels in the DFT code, 4 runs (100 atoms): 117 to 503 s each on 16 vCPUs (AMD EPYC, Intel Xeon).", "r²SCAN+rVV10 elastic constants in the DFT code, with the ions' moves proposed by the learned potential PET-MAD-S 1.6, 4 runs (100 atoms): 313 to 774 s each on 16 vCPUs (AMD EPYC, Intel Xeon).", "r²SCAN response to a field in the DFT code, 4 runs (100 atoms): 20 to 34 s each on one H100.", "r²SCAN+rVV10 force constants in the DFT code, along moves proposed by the learned potential PET-MAD-S 1.6, 4 runs (100 atoms): 129 to 480 s each on 16 vCPUs (AMD EPYC, Intel Xeon)."]}